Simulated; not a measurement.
{"material": "amorphous SiO₂/largely crystalline HfO₂ with an oxide layer of U, at 3.6×10¹⁴ cations/cm²", "family": "thinner and thicker dipole layers between amorphous silica and largely crystalline hafnia", "design": {"dopant": "U", "codopant": null, "share": 50, "cations": 4}, "added_cations_1e14_per_cm2": {"U": 3.63}, "method": "Learned potentials made this structure. NEP89 quenched the two films, and PET-MAD relaxed them, and then, with every mass set to 25 u, melted the middle of the stack at 5000 K, held it at 3200 K for 4.5 ps, cooled it to 1400 K in 9 ps and then to 100 K, and relaxed it. r²SCAN at 500 eV (PAW, Γ point, dipole correction) then relaxed it for up to 12 steps, towards 0.12 eV/Å. Atoms tagged 0 stayed where the potentials put them, and those tagged 2 moved as one body. The undoped stacks' and crystalline oxides' values were calculated beforehand in the DFT code, with the same PAW files. A threshold shift is the vacuum step of a blank, which is the same stack with a layer of HfO₂, less this stack's. The blank's layer has as many cations as this one. What HSE06 adds to the blank is taken from a blank with eight. No cell was tested for whether bonds still join the silica to the hafnia.", "check_against_measurements": "At this dose the method failed its check. With La, Al and Y, mean shifts from the blank were 0.165 V off, where predicting no shift gives 0.166, though the three came out in the measured order. From the stack with no layer, which wasn't the check's zero, they were 0.05 V off. The measured values were interpolated or scaled from other doses, and the other elements and quantities are unchecked at this one. No measured shift was compared for U.", "limits": "There is no silicon channel, gate metal or fixed charge, and the layer was put at the interface by hand. The potentials have no explicit long-range electrostatics. PET-MAD's energies favour large dipoles more than r²SCAN's do, so it probably exaggerates differences between layers. The slab's free faces can set its gap. The melt's height is fixed by an assumed volume for each oxide, which the added thickness mostly repeats.", "note": "This is one small glass. Its step scatters from glass to glass by 0.6 to 1.2 V, depending on the layer, so only the mean of many is a prediction. A state's shares are as the DFT code divides it among the atoms, and another division would give other shares.", "zero_of_the_shifts": "The blank only adds HfO₂ to HfO₂, which should shift nothing, yet its vacuum step lies 0.21 ± 0.05 V from that of the stack with no layer, for an unknown cause. So the zero of these shifts is unsure by about that much, and those from the blank were mostly more negative than the measured ones.", "threshold_shift_of_all_cells_V": {"mean": -0.295, "standard_error": 0.068, "cells": 122, "mean_from_the_stack_with_no_layer": -0.094}, "r2SCAN": {"vacuum_step_hafnia_less_silica_eV": -0.834, "slab_gap_eV": 0.889, "highest_filled_state_shares": {"Si": 0.01, "O": 0.8, "Hf": 0.02, "U": 0.18}, "lowest_empty_state_shares": {"Si": 0.0, "O": 0.1, "Hf": 0.0, "U": 0.9}, "threshold_shift_V": -0.487, "largest_force_left_eV_per_angstrom": 0.072, "dopants": {"U": {"effective_coordination_number": 3.68, "oxygen_bond_angstrom": 1.96, "share_of_its_oxygens_on_Si": 0.53, "share_of_its_oxygens_on_Hf": 0.29}}, "Si_O_Si_bridges": 39, "oxygens_on_one_Si": 18, "O_O_bonds": 0}, "structure_from_the_learned_potentials": {"cell_angstrom": [10.5, 10.5, 28.0], "elements": "Si Si O O O O Si Si O Si Si Si O O Si O O O O O Si Si Si O Si Si O O Si Si O Si O O O O O Si Si O O O O O O O O O O O Si O Si O O O Si O O O Si O O O O O O O O Si Si O O O O O Hf Hf Hf O O O Hf O O O O O Hf O Hf O Hf O O O O Hf O O Hf O Hf Hf Hf O O Hf Hf O Hf O O O O O Hf O O O O O Hf Hf Hf O Hf O Hf O O O O O O Hf O O O O O Hf O Hf O O U U O O O O O O O O O O U U", "tags": "1110111010001000001010101001111100010000111001100100101001011110011001011121111112121222212121211222122211121122221211122121211222111122222211211111111111111111", "positions_angstrom": [[1.682, 0.871, 11.678], [8.146, 0.982, 9.047], [2.18, 5.766, 9.413], [2.651, 1.291, 7.047], [6.276, 4.29, 17.496], [7.806, 1.138, 12.538], [2.911, 8.826, 12.654], [8.625, 1.405, 5.938], [7.843, 1.355, 15.147], [2.862, 2.906, 6.978], [1.826, 6.92, 8.331], [10.411, 3.842, 5.888], [2.847, 4.331, 13.345], [6.499, 3.457, 7.211], [7.624, 4.631, 7.255], [4.256, 3.054, 6.056], [7.015, 5.874, 6.432], [8.949, 10.359, 5.515], [6.768, 9.586, 14.286], [7.37, 8.236, 5.39], [9.186, 0.509, 11.904], [3.783, 0.12, 7.085], [3.528, 4.827, 9.511], [3.461, 9.398, 6.054], [7.876, 0.25, 13.969], [7.291, 8.768, 8.596], [8.755, 1.414, 7.581], [9.329, 8.894, 15.627], [8.422, 5.355, 14.831], [7.817, 3.798, 10.068], [8.31, 4.594, 13.419], [3.406, 3.297, 12.241], [2.096, 7.242, 5.185], [6.136, 8.044, 7.706], [7.091, 1.838, 5.452], [2.264, 2.342, 11.624], [9.135, 4.276, 6.801], [0.604, 6.722, 5.672], [6.324, 7.329, 6.242], [3.176, 3.6, 8.436], [9.167, 3.774, 10.956], [0.148, 1.115, 12.077], [7.453, 2.334, 9.567], [7.843, 4.937, 8.819], [9.776, 2.42, 5.306], [7.245, 8.059, 10.028], [1.608, 8.366, 9.032], [1.421, 3.504, 6.471], [3.222, 7.095, 7.508], [1.551, 7.998, 13.148], [3.409, 7.758, 6.029], [8.639, 8.682, 7.637], [7.746, 9.579, 18.359], [4.869, 7.239, 5.521], [3.315, 8.669, 11.033], [10.0, 7.893, 5.407], [8.78, 8.806, 5.988], [1.819, 0.176, 10.213], [7.026, 10.352, 8.844], [6.604, 4.317, 11.016], [9.299, 4.935, 12.131], [1.993, 6.016, 15.386], [3.817, 4.187, 10.958], [5.224, 0.85, 6.86], [3.758, 9.966, 8.546], [0.287, 5.122, 12.64], [4.874, 5.81, 9.461], [0.204, 5.249, 5.051], [0.657, 6.54, 7.289], [2.681, 9.414, 9.687], [5.748, 2.313, 6.339], [9.061, 0.382, 10.27], [0.785, 4.305, 17.181], [3.278, 0.833, 17.294], [7.883, 2.57, 22.943], [0.937, 9.49, 19.227], [7.175, 6.109, 17.349], [2.177, 6.084, 17.596], [4.7, 7.808, 18.678], [5.699, 3.242, 15.25], [0.826, 2.605, 19.298], [2.633, 6.074, 22.937], [9.95, 7.746, 18.824], [10.325, 2.572, 22.886], [3.323, 4.382, 17.414], [7.885, 6.068, 22.938], [2.626, 9.573, 22.941], [10.279, 7.825, 20.929], [9.03, 7.822, 22.516], [2.438, 10.395, 12.736], [6.443, 9.569, 21.416], [5.744, 1.359, 17.034], [9.03, 0.819, 22.518], [1.603, 9.47, 15.519], [7.556, 4.316, 21.126], [5.654, 7.516, 16.778], [8.984, 9.58, 19.429], [3.777, 0.821, 22.516], [5.029, 0.82, 20.931], [7.558, 0.817, 21.13], [2.178, 2.571, 17.51], [5.03, 7.819, 20.929], [3.777, 7.822, 22.513], [3.779, 4.322, 22.518], [9.942, 0.927, 18.814], [6.29, 9.6, 19.096], [0.749, 0.88, 17.381], [1.193, 6.074, 21.41], [7.409, 2.482, 16.832], [3.65, 6.13, 19.089], [6.443, 6.068, 21.415], [7.557, 7.821, 21.128], [5.029, 4.32, 20.933], [10.28, 0.821, 20.93], [3.133, 7.855, 17.313], [10.326, 6.074, 22.883], [5.794, 7.925, 14.584], [4.499, 2.351, 12.947], [6.077, 6.948, 12.729], [2.307, 7.825, 21.122], [2.308, 0.824, 21.124], [3.756, 9.604, 18.992], [6.442, 2.567, 21.416], [4.795, 4.282, 18.849], [1.19, 9.574, 21.411], [8.894, 5.908, 18.539], [4.779, 0.946, 18.786], [10.321, 9.574, 22.885], [1.194, 2.573, 21.413], [2.632, 2.573, 22.942], [2.603, 2.716, 15.535], [4.128, 0.093, 14.88], [3.584, 2.57, 19.07], [6.182, 6.231, 19.182], [5.068, 9.569, 22.884], [9.03, 4.318, 22.513], [5.074, 2.569, 22.89], [5.076, 6.073, 22.889], [7.878, 9.57, 22.949], [2.308, 4.323, 21.126], [0.885, 6.06, 19.265], [10.094, 4.297, 18.788], [10.28, 4.319, 20.928], [2.125, 9.647, 17.573], [9.833, 6.184, 14.884], [4.085, 8.318, 13.634], [6.443, 6.336, 10.89], [4.622, 1.788, 15.038], [0.606, 7.676, 17.228], [7.228, 6.443, 15.165], [8.157, 0.482, 17.655], [8.324, 4.403, 16.146], [9.187, 9.899, 13.216], [8.079, 8.108, 17.748], [6.125, 2.522, 19.354], [8.907, 2.733, 18.311], [0.13, 3.005, 14.399], [8.485, 6.188, 11.428], [1.184, 4.433, 14.61], [0.287, 8.244, 14.782]]}, "structure_after_r2SCAN": {"cell_angstrom": [10.5, 10.5, 28.0], "elements": "Si Si O O O O Si Si O Si Si Si O O Si O O O O O Si Si Si O Si Si O O Si Si O Si O O O O O Si Si O O O O O O O O O O O Si O Si O O O Si O O O Si O O O O O O O O Si Si O O O O O Hf Hf Hf O O O Hf O O O O O Hf O Hf O Hf O O O O Hf O O Hf O Hf Hf Hf O O Hf Hf O Hf O O O O O Hf O O O O O Hf Hf Hf O Hf O Hf O O O O O O Hf O O O O O Hf O Hf O O U U O O O O O O O O O O U U", "tags": "1110111010001000001010101001111100010000111001100100101001011110011001011121111112121222212121211222122211121122221211122121211222111122222211211111111111111111", "positions_angstrom": [[1.7, 1.057, 11.491], [8.145, 0.983, 9.027], [2.202, 5.779, 9.405], [2.651, 1.291, 7.047], [6.111, 4.672, 17.212], [7.847, 1.358, 12.348], [2.819, 9.033, 12.549], [8.625, 1.405, 5.938], [7.696, 1.641, 14.938], [2.862, 2.906, 6.978], [1.826, 6.92, 8.331], [10.411, 3.842, 5.888], [2.81, 4.505, 13.11], [6.499, 3.457, 7.211], [7.624, 4.631, 7.255], [4.256, 3.054, 6.056], [7.015, 5.874, 6.432], [8.949, 10.359, 5.515], [6.718, 9.82, 14.027], [7.37, 8.236, 5.39], [9.233, 0.68, 11.799], [3.783, 0.12, 7.085], [3.572, 4.876, 9.401], [3.461, 9.398, 6.054], [7.812, 0.514, 13.802], [7.291, 8.768, 8.596], [8.755, 1.414, 7.581], [9.222, 9.33, 15.472], [8.337, 5.643, 14.663], [7.81, 3.797, 10.048], [8.265, 4.769, 13.317], [3.401, 3.439, 12.065], [2.096, 7.242, 5.185], [6.136, 8.044, 7.706], [7.091, 1.838, 5.452], [2.284, 2.531, 11.322], [9.135, 4.276, 6.801], [0.604, 6.722, 5.672], [6.324, 7.329, 6.242], [3.176, 3.6, 8.436], [9.159, 3.834, 10.926], [0.185, 1.31, 11.964], [7.456, 2.334, 9.555], [7.843, 4.937, 8.819], [9.776, 2.42, 5.306], [7.179, 8.053, 10.016], [1.574, 8.385, 8.982], [1.421, 3.504, 6.471], [3.222, 7.095, 7.508], [1.381, 8.33, 12.958], [3.409, 7.758, 6.029], [8.639, 8.682, 7.637], [7.605, 9.95, 18.087], [4.869, 7.239, 5.521], [3.256, 8.761, 10.966], [10.0, 7.893, 5.407], [8.78, 8.806, 5.988], [1.751, 0.255, 10.074], [7.026, 10.352, 8.844], [6.581, 4.331, 10.972], [9.243, 5.061, 12.024], [1.905, 6.381, 15.111], [3.968, 4.365, 10.867], [5.224, 0.85, 6.86], [3.758, 9.966, 8.546], [0.226, 5.409, 12.438], [4.926, 5.827, 9.221], [0.204, 5.249, 5.051], [0.657, 6.54, 7.289], [2.62, 9.465, 9.626], [5.748, 2.313, 6.339], [9.122, 0.396, 10.193], [0.656, 4.675, 16.869], [3.147, 1.216, 17.007], [7.737, 2.956, 22.628], [0.78, 9.851, 18.897], [7.058, 6.463, 17.124], [2.049, 6.46, 17.289], [4.546, 8.191, 18.401], [5.61, 3.485, 15.045], [0.688, 2.997, 18.986], [2.487, 6.46, 22.622], [9.814, 8.132, 18.527], [10.178, 2.958, 22.571], [3.186, 4.749, 17.106], [7.739, 6.454, 22.623], [2.48, 9.959, 22.625], [10.132, 8.211, 20.614], [8.883, 8.207, 22.2], [2.509, 10.643, 12.561], [6.296, 9.955, 21.1], [5.624, 1.597, 16.772], [8.884, 1.204, 22.203], [1.455, 9.844, 15.244], [7.409, 4.702, 20.811], [5.533, 7.877, 16.513], [8.834, 9.952, 19.16], [3.63, 1.206, 22.201], [4.882, 1.205, 20.616], [7.412, 1.203, 20.815], [2.029, 2.939, 17.256], [4.883, 8.204, 20.614], [3.63, 8.208, 22.198], [3.633, 4.707, 22.202], [9.8, 1.298, 18.521], [6.142, 9.965, 18.805], [0.617, 1.26, 17.093], [1.047, 6.46, 21.095], [7.229, 2.837, 16.649], [3.5, 6.507, 18.787], [6.297, 6.454, 21.1], [7.41, 8.207, 20.813], [4.882, 4.706, 20.618], [10.134, 1.206, 20.615], [3.003, 8.242, 17.02], [10.179, 6.459, 22.568], [5.69, 8.214, 14.435], [4.448, 2.448, 12.762], [5.944, 7.104, 12.561], [2.16, 8.211, 20.806], [2.162, 1.21, 20.809], [3.59, 9.981, 18.718], [6.296, 2.952, 21.101], [4.628, 4.668, 18.546], [1.044, 9.96, 21.095], [8.748, 6.296, 18.305], [4.623, 1.304, 18.513], [10.174, 9.96, 22.57], [1.047, 2.959, 21.097], [2.485, 2.959, 22.626], [2.465, 3.027, 15.276], [4.148, 0.258, 14.74], [3.447, 2.946, 18.785], [6.028, 6.612, 18.898], [4.921, 9.955, 22.568], [8.884, 4.704, 22.198], [4.927, 2.955, 22.574], [4.929, 6.459, 22.574], [7.732, 9.956, 22.633], [2.161, 4.709, 20.811], [0.742, 6.445, 18.947], [9.947, 4.677, 18.472], [10.133, 4.705, 20.612], [1.998, 10.034, 17.271], [9.713, 6.519, 14.667], [3.956, 8.475, 13.534], [6.314, 6.336, 10.816], [4.503, 2.012, 14.874], [0.47, 8.016, 16.905], [7.125, 6.727, 14.929], [8.016, 0.861, 17.404], [8.25, 4.745, 16.007], [9.171, 10.114, 13.115], [7.934, 8.479, 17.477], [6.012, 2.88, 19.0], [8.765, 3.097, 18.08], [0.049, 3.338, 14.165], [8.337, 6.241, 11.291], [1.144, 4.736, 14.376], [0.125, 8.578, 14.604]]}, "run_times": ["melt and quench of 2 cells with the learned potential PET-MAD, 64 runs (160 atoms): 1,976 to 4,891 s each on 4 vCPUs (AMD EPYC, Intel Xeon).", "r²SCAN relaxation, 128 runs (160 atoms): 357 to 4,882 s each on 16 vCPUs (AMD EPYC, Intel Xeon).", "HSE06 single point, 4 runs (160 atoms): 571 to 777 s each on 16 vCPUs (AMD EPYC)."]}